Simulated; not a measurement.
{"formula": "Zr4InAsN2", "space_group": "P-6m2", "property": "plasma frequency and Fermi velocity", "method": {"name": "r²SCAN", "program": "The DFT code and BoltzTraP2 26.3.1", "known_error": "In our tests on 28 metals, its plasma frequencies missed the measured ones by 13% in the median and were mostly too high, most of all in the magnets Fe and FeSn, at 1.7 and 2.6 times the measured."}, "notes": ["BoltzTraP2 interpolated the bands from 300 irreducible k-points. The sums over the Fermi surface are at 300 K, without spin–orbit coupling. The plasma frequency is Drude's, unscreened. All electrons are taken to have one mean free path λ, which isn't calculated. Correlations that make electrons heavier are left out."], "values": {"plasma_frequency_eV": 3.07, "rms_fermi_velocity_1e5_m_per_s": 4.02, "resistivity_times_mean_free_path_1e-16_ohm_m2": 23.1, "lowest_plasma_frequency_eV": 2.59, "highest_plasma_frequency_eV": 3.28, "resistivity_times_mean_free_path_along_best_axis_1e-16_ohm_m2": 20.9, "resistivity_times_mean_free_path_along_worst_axis_1e-16_ohm_m2": 29.1}, "structure": {"cell": {"a": 3.377, "c": 13.547}, "sites": [["Zr", "2g", 0, 0, 0.3608], ["Zr", "2h", "1/3", "2/3", 0.1808], ["In", "1a", 0, 0, 0], ["As", "1d", "1/3", "2/3", 0.5], ["N", "2i", "2/3", "1/3", 0.2684]], "relaxed_in": "r²SCAN", "starting_structure": "a calculated one from the Open Quantum Materials Database"}, "ground_state": {"method": "r²SCAN", "program": "dft", "energy_above_hull_meV_per_atom": 68, "magnetic_order": "none"}, "notes_on_the_results": {"notes": ["The plasma frequency is 3.28 eV in the ab plane and 2.59 along c, with a root mean square of 3.07. On their own k-mesh, these sums have 0.37 states per eV and atom at the Fermi level.", "The resistivity times λ is 20.9 × 10⁻¹⁶ Ω m² in the ab plane and 29.1 along c, with a harmonic mean of 23.1."]}, "run_times": {"this_property": ["r²SCAN single point with band energies, 2 runs (8 atoms, 432 k-points): 19 s (bands at 72 k-points) and 22 s (bands at 120 k-points) on 4 vCPUs (AMD EPYC).", "r²SCAN single point with band energies, 3 runs (8 atoms, 432 k-points): from 13 s to 18 s (both of those: bands at 320 k-points) on 16 vCPUs (AMD EPYC), summing to 44 s.", "BoltzTraP2, band interpolation and Boltzmann transport, 3 runs (8 atoms, 8 bands): from 4 s (72 irreducible k-points) to 4 s (300 irreducible k-points) on 4 vCPUs (AMD EPYC), summing to 12 s.", "Together these used 15 vCPU-minutes."]}}